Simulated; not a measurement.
{"formula": "KAg2CuCl6", "space_group": "P1", "property": "plasma frequency and Fermi velocity", "method": {"name": "r²SCAN+U+rVV10 (U = 3 eV on Cu)", "program": "The DFT code and BoltzTraP2 26.3.1", "known_error": "In our tests on 28 metals, its plasma frequencies missed the measured ones by 13% in the median and were mostly too high, most of all in the magnets Fe and FeSn, at 1.7 and 2.6 times the measured."}, "notes": ["BoltzTraP2 interpolated the bands from 1276 irreducible k-points. The sums over the Fermi surface are at 300 K, without spin–orbit coupling. The plasma frequency is Drude's, unscreened. All electrons are taken to have one mean free path λ, which isn't calculated. Correlations that make electrons heavier are left out.", "These figures depend on the U, and this method can leave a real Mott insulator metallic.", "These are the figures of the magnetic order that is given, and can change much with that order.", "The remaining notes are on the crystal's structure and ground state.", "r²SCAN+U+rVV10 can choose the wrong magnetic order, or give one to a crystal that really has none."], "caution": "The crystal's structure or ground state is in some doubt; see the notes after the results.", "values": {"plasma_frequency_eV": 1.68, "rms_fermi_velocity_1e5_m_per_s": 2.96, "resistivity_times_mean_free_path_1e-16_ohm_m2": 53.7, "lowest_plasma_frequency_eV": 0.29, "highest_plasma_frequency_eV": 2.4, "resistivity_times_mean_free_path_along_best_axis_1e-16_ohm_m2": 28.8, "resistivity_times_mean_free_path_along_worst_axis_1e-16_ohm_m2": null, "spin_polarisation_of_current_percent": 0}, "structure": {"cell": {"a": 6.719, "b": 6.565, "c": 6.836, "alpha": 60.59, "beta": 88.47, "gamma": 69.11}, "sites": [["K", "1a", 0, 0, 0], ["Ag", "1a", 0.3087, 0.4404, 0.7781], ["Ag", "1a", 0.799, 0.4262, 0.3308], ["Cu", "1a", 0.4446, 0.0959, 0.3698], ["Cl", "1a", 0.0662, 0.4807, 0.0706], ["Cl", "1a", 0.2391, 0.9276, 0.6112], ["Cl", "1a", 0.4558, 0.8849, 0.184], ["Cl", "1a", 0.5779, 0.197, 0.6102], ["Cl", "1a", 0.6074, 0.3331, 0.0924], ["Cl", "1a", 0.9613, 0.5514, 0.5493]], "relaxed_in": "r²SCAN+U+rVV10 (U = 3 eV on Cu)", "starting_structure": "a calculated one from the Alexandria database"}, "ground_state": {"method": "r²SCAN+U+rVV10", "program": "dft", "energy_above_hull_meV_per_atom": 53, "magnetic_order": "ferromagnetic", "kind_of_order_is_decided_in_this_method": false}, "notes_on_the_results": {"notes": ["The plasma frequency is 2.40 eV at 6° from [101], 1.61 at 7° from [10−1] and 0.29 normal to the ac plane, with a root mean square of 1.68.", "The resistivity times λ is 28.8 × 10⁻¹⁶ Ω m² at 7° from [101], 49.1 at 8° from [10−1] and 1300 normal to the ac plane, with a harmonic mean of 53.7. A product of over 999 isn't given as a value, since it is only rough, and the k-mesh's noise can make it far too low.", "The mean plasma frequency is 1.18 eV for the majority spin and 1.19 eV for the minority spin, which add in squares. In these sums the two spins have 0.16 and 0.14 states per eV and atom, with root-mean-square velocities of 2.86 and 3.07 × 10⁵ m/s. With one relaxation time, the current's spin polarisation is 0%.", "The remaining notes are on the crystal's structure and ground state.", "The magnetic order is undecided, since the lowest states are too close to rank with confidence.", "The crystal comes out as a metal with its U, which suits insulators: a U favours moments, and an order of charges or orbitals that would open a gap can be missed."]}, "run_times": {"this_property": ["r²SCAN+U+rVV10 single point with band energies, 6 runs (10 atoms, 384 k-points, spin-polarised): from 54 s (bands at 638 k-points) to 2.4 min (bands at 452 k-points) on 16 vCPUs, summing to 11 min.", "BoltzTraP2, band interpolation and Boltzmann transport, 3 runs (10 atoms, 4 bands): from 3 s (172 irreducible k-points) to 7 s (1,276 irreducible k-points) on 4 vCPUs (Intel Xeon), summing to 13 s.", "Together these used 3.0 vCPU-hours."]}}